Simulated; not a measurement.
{"material": "amorphous Ge₃₁Ga₉Se₃₃Te₂₇", "family": "selector and phase-change alloys", "design": {"base": "Se", "second": "Ge", "second_percent": 31, "third": "Ga", "third_percent": 9, "fourth": "Te", "fourth_percent": 27}, "nominal_atomic_percent": {"Ga": 9.0, "Ge": 31.0, "Se": 33.0, "Te": 27.0}, "method": "One cell of this glass, which learned potentials quenched from the melt and DFT then relaxed. One cell's values scatter about the glass's. The melts were cooled under a load, which was chosen to bring six trial glasses near their measured densities. So fast a quench leaves more disorder than a real glass has, and the composition may really crystallise or unmix. VASP then calculated the cells in r²SCAN+rVV10 at one k-point, without spin. A cell counts as relaxed if no force is over 0.15 eV/Å. A learned potential proposes how the ions follow a strain or a field, and directions in which it slides are pinned. That can leave one cell's modulus a fifth too high. The moduli are Voigt's averages, an upper bound. Neighbours are counted within 0.4 Å of the sum of their covalent radii but not across four-membered rings, and their means are over the atoms. The mean bond length averages each kind of bond's median. The formation energy is from the elements' crystals and molecules, whose runs had their own cutoff and k-meshes, with no correction. The electrons' responses are plain r²SCAN's. The spectrum is of independent electrons on a finer mesh, with the empty bands raised by HSE06's shift. Tauc's line is fitted where α is 100,000 to 400,000 per cm. The index is at 1550 nm, from that spectrum alone. The index leaves out the defects' absorption, below the Tauc gap or under 0.25 eV in r²SCAN. A nearly gapless cell's index can be a fifth from the others'.", "check_against_measurements": {"summary": "Against measurements on chalcogenide films and glasses, this method's mean error, and its root-mean-square error in a change, were: density 3% low and 4% (32 cases, and 1 with no value); Young's modulus 14% low and 20% (32 cases); index 7% high and 11% (18 cases); dielectric constant κ 4% high and 24% (8 cases, and 2 with no value); Tauc gap 22% low and 29% (27 cases). Over amorphous materials of all sorts, they were 1% high and 2% for 50 bond lengths, and 1% high and 13% for 53 coordination numbers. Between like materials the Tauc gap did no better than predicting no change. There were too few cases to judge dielectric constant κ. No formation energy or thermal conductivity was compared.", "properties": {"density": {"bar": "met", "least_change_taken_as_resolved": "10%"}, "Young's modulus": {"bar": "missed, with an error in a change of 20%, against a bar of 13% and 44% for predicting no change", "least_change_taken_as_resolved": "22%"}, "refractive index": {"bar": "missed, with an error in a change of 11%, against a bar of 3.5% and 22% for predicting no change", "least_change_taken_as_resolved": "13%"}, "mean bond length": {"bar": "missed, with an error in a change of 2.7% among films, against a bar of 2% and 22% for predicting no change", "least_change_taken_as_resolved": "4%"}, "mean coordination number": {"bar": "missed, with an error in a change of 13% (15% among films), against a bar of 10% and 69% for predicting no change", "least_change_taken_as_resolved": "17%"}}, "failed": {"Tauc gap, between like materials": "an error in a change of 29%, against a bar of 9% and 24% for predicting no change"}}, "atoms_in_the_cell": {"Ga": 10, "Ge": 31, "Se": 33, "Te": 27}, "density_g_per_cm3": 5.003, "youngs_modulus_gpa": 27.12, "mean_coordination": 2.891, "mean_bond_length_angstrom": 2.54, "formation_energy_ev_per_atom": -0.167, "static_dielectric_constant": 22.549, "refractive_index": 3.598, "tauc_gap_ev": 0.657, "bulk_modulus_gpa": 19.774, "shear_modulus_gpa": 10.665, "electronic_dielectric_constant": 11.478, "hse06_gap_between_levels_at_gamma_ev": 0.862, "failures": [], "structure_from_the_learned_potential": {"cubic_cell_side_angstrom": 14.37, "positions_angstrom": {"Ga": [[7.852, 13.485, 9.956], [1.629, 11.03, 10.192], [5.859, 2.501, 11.232], [0.178, 13.499, 3.033], [10.055, 1.79, 11.394], [7.204, 12.881, 14.343], [5.913, 8.72, 1.51], [2.021, 4.325, 3.523], [11.119, 0.118, 4.199], [2.536, 2.989, 10.426]], "Ge": [[7.655, 2.762, 4.829], [2.536, 7.327, 6.319], [0.07, 2.383, 1.33], [12.893, 14.001, 7.513], [1.243, 6.784, 9.206], [9.347, 4.313, 13.372], [14.139, 2.362, 5.469], [10.053, 8.361, 8.075], [5.54, 10.813, 4.888], [0.974, 4.076, 6.886], [11.794, 6.04, 1.497], [13.316, 4.054, 12.197], [10.028, 5.166, 11.08], [1.138, 14.109, 9.792], [4.461, 7.937, 12.738], [3.355, 3.531, 13.712], [11.866, 8.534, 12.936], [10.856, 12.01, 13.703], [10.76, 12.501, 7.756], [3.794, 7.224, 4.141], [7.039, 14.0, 3.395], [12.147, 10.059, 5.492], [1.423, 8.771, 12.811], [10.242, 6.777, 4.633], [6.021, 5.946, 3.973], [7.425, 10.228, 12.359], [8.326, 5.439, 1.24], [13.895, 10.694, 0.931], [3.74, 10.293, 7.475], [8.861, 4.625, 7.695], [0.22, 12.548, 13.711]], "Se": [[9.029, 0.976, 3.204], [0.258, 11.083, 3.142], [11.521, 10.621, 1.135], [10.999, 3.374, 9.85], [8.038, 5.517, 9.731], [7.962, 2.404, 12.492], [9.82, 9.112, 5.676], [13.956, 3.779, 3.569], [0.295, 6.349, 6.455], [2.978, 1.023, 9.089], [10.365, 7.156, 14.329], [7.409, 10.36, 0.416], [0.177, 8.43, 0.44], [4.518, 4.339, 10.533], [10.071, 13.928, 10.645], [3.55, 6.662, 8.327], [10.288, 4.464, 2.468], [3.823, 10.26, 9.816], [12.614, 13.228, 12.626], [10.866, 12.294, 5.22], [12.522, 0.166, 2.306], [9.429, 13.648, 0.195], [1.245, 2.624, 12.502], [5.819, 14.18, 1.363], [1.876, 12.873, 11.842], [2.461, 6.764, 12.008], [2.14, 6.513, 2.635], [0.721, 4.234, 9.273], [14.363, 9.6, 11.152], [0.877, 12.28, 8.303], [3.403, 10.024, 13.319], [1.689, 9.55, 6.495], [5.249, 6.812, 0.265]], "Te": [[8.666, 1.92, 7.529], [5.795, 8.904, 6.621], [13.342, 1.048, 9.782], [12.555, 7.567, 3.436], [7.767, 11.542, 3.877], [13.988, 5.124, 0.293], [6.182, 12.528, 11.886], [6.55, 5.078, 6.411], [6.519, 8.161, 11.126], [1.179, 0.2, 5.238], [5.583, 1.024, 5.0], [1.668, 13.959, 0.882], [6.325, 3.867, 2.405], [7.682, 7.794, 3.208], [8.214, 11.812, 8.018], [11.666, 1.822, 6.2], [2.808, 2.498, 1.876], [3.937, 9.716, 3.012], [11.395, 2.505, 13.576], [11.916, 6.913, 10.751], [4.435, 1.153, 12.912], [12.139, 10.18, 8.301], [4.214, 12.55, 6.282], [6.336, 1.112, 8.954], [11.164, 5.808, 7.118], [9.988, 10.368, 11.756], [3.279, 3.795, 5.779]]}}, "structure_relaxed_by_dft": {"cubic_cell_side_angstrom": 14.402, "positions_angstrom": {"Ga": [[7.815, 13.501, 9.981], [1.653, 11.029, 10.223], [5.864, 2.455, 11.199], [0.172, 13.573, 3.004], [10.018, 1.777, 11.472], [7.226, 12.907, 14.384], [5.979, 8.771, 1.501], [2.057, 4.275, 3.502], [11.148, 0.097, 4.249], [2.547, 3.007, 10.422]], "Ge": [[7.636, 2.816, 4.841], [2.594, 7.351, 6.247], [0.022, 2.431, 1.335], [12.939, 13.957, 7.524], [1.168, 6.856, 9.018], [9.272, 4.316, 13.457], [14.172, 2.34, 5.467], [10.154, 8.328, 8.206], [5.523, 10.89, 4.851], [0.995, 4.04, 6.886], [11.802, 6.08, 1.539], [13.265, 4.102, 12.208], [9.986, 5.166, 11.18], [1.134, 14.114, 9.809], [4.502, 7.974, 12.774], [3.448, 3.451, 13.677], [11.889, 8.588, 13.087], [10.864, 12.022, 13.725], [10.76, 12.476, 7.81], [3.825, 7.228, 4.083], [7.068, 14.059, 3.393], [12.129, 9.988, 5.54], [1.457, 8.799, 12.885], [10.287, 6.813, 4.688], [6.075, 6.028, 3.977], [7.465, 10.277, 12.344], [8.344, 5.512, 1.286], [13.944, 10.74, 0.925], [3.725, 10.323, 7.47], [8.881, 4.628, 7.721], [0.166, 12.58, 13.703]], "Se": [[9.057, 1.011, 3.265], [0.25, 11.162, 3.148], [11.556, 10.668, 1.137], [11.0, 3.388, 9.955], [8.068, 5.564, 9.748], [7.901, 2.377, 12.547], [9.798, 9.104, 5.815], [13.999, 3.8, 3.586], [0.349, 6.338, 6.393], [2.908, 1.056, 9.033], [10.33, 7.225, 0.041], [7.483, 10.396, 0.386], [0.252, 8.485, 0.518], [4.546, 4.336, 10.548], [10.028, 13.97, 10.651], [3.554, 6.703, 8.282], [10.312, 4.472, 2.499], [3.834, 10.217, 9.81], [12.587, 13.253, 12.611], [10.913, 12.3, 5.258], [12.529, 0.219, 2.346], [9.451, 13.673, 0.196], [1.287, 2.689, 12.486], [5.848, 14.219, 1.37], [1.889, 12.886, 11.847], [2.509, 6.778, 12.11], [2.198, 6.451, 2.572], [0.729, 4.276, 9.241], [14.398, 9.641, 11.251], [0.936, 12.275, 8.306], [3.448, 10.068, 13.324], [1.673, 9.548, 6.47], [5.316, 6.849, 0.264]], "Te": [[8.693, 1.909, 7.5], [5.782, 8.94, 6.562], [13.348, 1.011, 9.758], [12.582, 7.654, 3.483], [7.808, 11.63, 3.961], [13.99, 5.156, 0.279], [6.159, 12.597, 11.952], [6.552, 5.129, 6.444], [6.585, 8.138, 11.173], [1.219, 0.218, 5.219], [5.542, 1.075, 4.925], [1.636, 14.038, 0.812], [6.316, 3.94, 2.432], [7.746, 7.887, 3.225], [8.214, 11.694, 8.153], [11.715, 1.787, 6.256], [2.781, 2.446, 1.813], [3.936, 9.699, 2.967], [11.345, 2.557, 13.66], [12.013, 6.816, 10.992], [4.377, 1.01, 12.748], [12.235, 10.156, 8.363], [4.249, 12.619, 6.342], [6.362, 1.111, 8.892], [11.213, 5.767, 7.151], [10.057, 10.345, 11.771], [3.311, 3.803, 5.78]]}}, "run_times": ["melt and quench on a learned NEP in LAMMPS, and an anneal on PET-MAD-S 1.6, 6 runs (96 to 101 atoms): 693 to 752 s each on 4 vCPUs (Intel Xeon).", "r²SCAN+rVV10 relaxation in VASP, 6 runs (96 to 101 atoms): 620 to 1,732 s each on 16 vCPUs (AMD EPYC, Intel Xeon).", "r²SCAN response to a field in VASP, 4 runs (96 to 101 atoms): 2,425 to 6,991 s each on 16 vCPUs (AMD EPYC, Intel Xeon).", "r²SCAN+rVV10 force constants in VASP, 3 runs (96 to 101 atoms): 603 to 810 s each on 16 vCPUs (AMD EPYC, Intel Xeon).", "r²SCAN+rVV10 elastic constants in VASP, 6 runs (96 to 101 atoms): 949 to 1,571 s each on 16 vCPUs (AMD EPYC, Intel Xeon).", "HSE06 levels in VASP, 4 runs (96 to 101 atoms): 174 to 345 s each on 16 vCPUs (AMD EPYC).", "r²SCAN optical spectrum in VASP, 4 runs (96 to 101 atoms): 728 to 965 s each on 16 vCPUs (AMD EPYC).", "r²SCAN+rVV10 force constants in VASP, with no result: 317 s on 16 vCPUs (Intel Xeon)."]}